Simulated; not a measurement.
{"formula": "V2Rh5Pt", "space_group": "Amm2", "property": "orbital make-up of the electronic states", "method": {"name": "r²SCAN, with Löwdin's projections of the states", "program": "our DFT code", "known_error": "In our tests on 61 crystals, our DFT code and VASP agreed within 0.05 eV on a centre and 1 point on a share nine times in ten, but another choice of orbitals often changes a share by 10 to 60% of itself, and typically moves a centre by 0.1 eV, or by 0.3 for an early metal's d and 0.7 for a metal's p."}, "notes": ["Our DFT code projects the states on free atoms' orbitals, made orthogonal by Löwdin's method, and our own script averages over energy, so counts and shares are approximate.", "A shell's centre is the mean energy of the middle 80% of its filled states, over all its element's atoms, and its marks are the means around their 10% and 90% points. Its count includes its share of the bonds, so a formally empty shell has one too.", "Energies are from the Fermi level, and states are counted down to −12 eV, or −17 for V 3d. A shell may have gaps between its marks, so its centre is a mean and needn't be a level. Weight in a distant band can pull a mark far out, and the centre too.", "Densities of states are of both spins, and are converged to about 5%, except beside narrow peaks and in dips. Those at the Fermi level are averaged over about 0.1 eV, so beside a steep edge they take in its tail.", "The rest of the states lies in shells that aren't named, such as most elements' outer s, or in no orbital, as between the atoms. Most metals' empty p shells aren't projected on, so their neighbours' counts and shares take in part of that weight.", "These states are calculated without spin–orbit coupling, which would split Pt 5d."], "values": {"filled_shells": {"V 3d": {"electrons_per_atom": 3.8, "centre_eV": -2.35, "lower_mark_eV": -5.3, "upper_mark_eV": -0.5}, "Rh 4d": {"electrons_per_atom": 8.2, "centre_eV": -3.24, "lower_mark_eV": -5.6, "upper_mark_eV": -1.0}, "Pt 5d": {"electrons_per_atom": 8.8, "centre_eV": -4.42, "lower_mark_eV": -6.1, "upper_mark_eV": -1.6}}, "states_at_the_fermi_level_per_eV_per_atom": 0.58, "mean_states_per_eV_per_atom_in_ranges_from_the_fermi_level": {"−1.5 to 0 eV": 0.98, "−0.3 to 0 eV": 0.59, "0 to 0.3 eV": 0.73, "0 to 1.5 eV": 1.32}, "shares_at_the_fermi_level_percent": {"Rh 4d": 64, "V 3d": 19, "Pt 5d": 9, "the rest": 9}, "states_at_the_fermi_level_per_eV_per_atom_of_its_element": {"V 3d": 0.44, "Rh 4d": 0.6, "Pt 5d": 0.42}}, "structure": {"cell": {"a": 4.297, "b": 5.418, "c": 9.344}, "sites": [["V", "2a", 0, 0, 0], ["V", "2b", 0.5, 0, 0.328], ["Rh", "2a", 0, 0, 0.495], ["Rh", "4d", 0, 0.2463, 0.245], ["Rh", "4e", 0.5, 0.2496, 0.0784], ["Pt", "2b", 0.5, 0, 0.8304]], "relaxed_in": "r²SCAN", "starting_structure": "a calculated one from the Open Quantum Materials Database"}, "ground_state": {"method": "r²SCAN", "program": "our DFT code", "energy_above_hull_meV_per_atom": 0, "magnetic_order": "none"}, "notes_on_the_results": {"notes": ["Within 1.5 eV of the Fermi level the density of states, per eV and atom and averaged over about 0.1 eV, is highest (1.82) at +1.25 eV. Within 1.5 eV of the Fermi level it is lowest (0.57) at −0.05 eV."]}, "run_times": {"this_property": ["Our DFT code, r²SCAN single point with density of states (8 atoms, 8×8×8 k-mesh, 2,940-point k-mesh for the density of states): 50 s on 16 vCPUs (AMD EPYC)."]}}